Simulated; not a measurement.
{"formula": "SrAu3In6", "space_group": "P2_1/m", "property": "electric field gradients and quadrupole couplings", "method": {"name": "r²SCAN", "program": "dft", "known_error": "These runs use's own PAW data, which differ from the ground state's."}, "notes": ["The gradients are for atoms at rest. Vzz is the tensor's principal value of largest size. A coupling is the size of eQVzz/h, for the isotope's tabulated quadrupole moment Q (Stone, IAEA, INDC(NDS)-0833, 2021). A site's number counts its element's sites in the structure's order.", "Spin–orbit coupling is left out, which can move the gradients at and beside Au and In. In our tests it moved some heavy elements' by next to nothing, and Bi's in Bi₂Se₃ by over half."], "caution": "Some of these results are doubtful; see the notes after them.", "values": {"sites": {"Sr": {"Vzz_1e21_V_per_m2": 4.62, "asymmetry": 0.41, "isotope": "87Sr", "quadrupole_coupling_size_MHz": 34.1, "highest_NQR_line_MHz": 5.6}, "Au1": {"Vzz_1e21_V_per_m2": 4.48, "asymmetry": 0.52, "Vzz_axis": "along a", "isotope": "197Au", "quadrupole_coupling_size_MHz": 59.2, "highest_NQR_line_MHz": 30.9}, "Au2": {"Vzz_1e21_V_per_m2": 8.01, "asymmetry": 0.16, "Vzz_axis": "along c", "isotope": "197Au", "quadrupole_coupling_size_MHz": 106, "highest_NQR_line_MHz": 53.2}, "Au3": {"Vzz_1e21_V_per_m2": 11.5, "asymmetry": 0.32, "Vzz_axis": "towards a neighbouring In", "isotope": "197Au", "quadrupole_coupling_size_MHz": 152, "highest_NQR_line_MHz": 77.2}, "In1": {"Vzz_1e21_V_per_m2": 8.99, "asymmetry": 0.78, "isotope": "115In", "quadrupole_coupling_size_MHz": 168, "highest_NQR_line_MHz": 26.6}, "In2": {"Vzz_1e21_V_per_m2": -3.6, "asymmetry": 0.21, "isotope": "115In", "quadrupole_coupling_size_MHz": 67.2, "highest_NQR_line_MHz": 11.2}, "In3": {"Vzz_1e21_V_per_m2": 1.58, "asymmetry": 0.27, "isotope": "115In", "quadrupole_coupling_size_MHz": 29.5, "highest_NQR_line_MHz": 4.89}, "In4": {"Vzz_1e21_V_per_m2": 9.05, "asymmetry": 0.06, "isotope": "115In", "quadrupole_coupling_size_MHz": 169, "highest_NQR_line_MHz": 28.1}, "In5": {"Vzz_1e21_V_per_m2": -7.57, "asymmetry": 0.32, "isotope": "115In", "quadrupole_coupling_size_MHz": 141, "highest_NQR_line_MHz": 23.3}, "In6": {"Vzz_1e21_V_per_m2": -8.16, "asymmetry": 0.82, "isotope": "115In", "quadrupole_coupling_size_MHz": 152, "highest_NQR_line_MHz": 23.9}}}, "structure": {"cell": {"a": 10.086, "b": 4.62, "c": 10.441, "beta": 90.1}, "sites": [["Sr", "2e", 0.1004, 0.25, 0.2505], ["Au", "2e", 0.1244, 0.25, 0.6464], ["Au", "2e", 0.4799, 0.25, 0.319], ["Au", "2e", 0.7987, 0.25, 0.9669], ["In", "2e", 0.095, 0.25, 0.9159], ["In", "2e", 0.3919, 0.25, 0.5736], ["In", "2e", 0.4066, 0.25, 0.0514], ["In", "2e", 0.6624, 0.25, 0.7259], ["In", "2e", 0.7398, 0.25, 0.2343], ["In", "2e", 0.8757, 0.25, 0.5113]], "relaxed_in": "r²SCAN", "starting_structure": "a calculated one from the Alexandria database"}, "ground_state": {"method": "r²SCAN", "program": "dft", "energy_above_hull_meV_per_atom": 51, "magnetic_order": "none"}, "notes_on_the_results": {"notes": ["At Au1, a coarser mesh of k-points changes the gradient by 7%.", "By Löwdin's projections in the DFT code, Au1's d orbitals hold 9.60 electrons, and dxy + dx²−y² − (dxz + dyz)/2 − dz² is −0.01, with z along the axis of Vzz; Au2's d orbitals hold 9.61 electrons, and dxy + dx²−y² − (dxz + dyz)/2 − dz² is −0.01, with z along the axis of Vzz; Au3's d orbitals hold 9.63 electrons, and dxy + dx²−y² − (dxz + dyz)/2 − dz² is −0.04, with z along the axis of Vzz. These counts move charge from anions to cations, so they compare only between sites with like neighbours, and to about 0.03 electron. A positive imbalance makes Vzz more positive, but uneven p orbitals, which aren't counted, often outweigh it.", "The gradient at Au1, Au2 and Au3 is less sure than the known error says. Those of linear gold(I) were 11 to 38% too small, and those of square-planar gold(III) up to 1.9 mm/s off, most of all where the measured one is near zero.", "At Sr, In1, In2, In3, In4, In5 and In6, a coarser mesh of k-points may change the gradient by up to a quarter, or by 0.04 × 10²¹ V/m² where it is small.", "Where the asymmetry is near 1, Vzz's sign and axis say little."]}, "run_times": {"this_property": ["r²SCAN single point with electric field gradients (20 atoms, 400 k-points): 95 s on 16 vCPUs (Intel Xeon).", "r²SCAN single point with electric field gradients on a coarser k-mesh as a check (20 atoms, 192 k-points): 3.0 min on 4 vCPUs (Intel Xeon).", "r²SCAN single point (20 atoms, 192 k-points): 42 s on 16 vCPUs (Intel Xeon).", "Together these used 49 vCPU-minutes."]}}